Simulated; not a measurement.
{"film": "amorphous In–Ga–Zn oxide (In:Ga:Zn = 1:3:6)", "defect": "one added H", "method": "Plane-wave PAW DFT in VASP 6.6.1, with the potentials In_d, Ga_d_GW, Zn, O and H, at 450 eV, in a periodic amorphous cell of about 72 metal atoms, made self-consistent at the one k-point (¼, ¼, ¼). Each run begins with a rough one in PBEsol, which in a charged cell gives a BRMIX warning, as it starts from neutral atoms. Every run is a single point at a structure that r²SCAN relaxed in our DFT code, in a cell that a learned potential had quenched. A defect's structure is a minimum from a search about one site. It needn't be the lowest there, nor its charge the stable one. The cell has one defect for about 100 O, and a uniform background cancels any charge. Its O are matched to the perfect film's by the least movement, which also names any vacant site, and a distance from the defect is from the nearest of that site and its H. r²SCAN and LAK are meta-GGAs, and HSE06 is a screened hybrid. A shift is a core electron's binding energy, as XPS sees it, less its element's mean in the perfect cell. An initial-state shift has no hole, and is that of the depth of r²SCAN's 1s level, for the metals too. A shift with the hole comes from the cost in total energy of taking an electron from one atom's O 1s, In 3d, Ga 2p or Zn 2p shell and out of the cell, while the valence electrons relax, without spin, and the atoms and the other core electrons are held. That cost less the 1s level's depth is set against its mean over eight O, or two atoms of that metal, drawn at random from the perfect cell, and the difference is added to the initial-state shift. A defect's cell is aligned with the perfect one on the levels of the half of the atoms that lie furthest from the defect. The atoms described are any hydroxyl's O, the nearest metal to any H on metal and, where electrons are trapped, the nearby metal or pair of metals whose spheres gain most s electrons in r²SCAN. Beside an H, those must also match the metals that hold the electrons in our DFT code. If that leaves no O or no metal, the most changed one is added, which is that within 4 Å whose 1s level the defect moves most, up or down. In, Ga and Zn count as bonded to O within 2.65, 2.35 and 2.5 Å, and to H within 2.45, 2.2 and 2.25, and H to O within 1.3.", "film's_making": "The film is modelled by 8 cubic, periodic and stoichiometric cells of 154 atoms, with no surface and no hydrogen of their own. A learned potential cooled each from a melt, at 10 K/ps from 1,900 to 700 K, at no pressure. r²SCAN relaxed the cells to zero pressure, though a cube keeps a shear stress of about 1 GPa, and aged them: it put a vacancy (neutral, and +2) or a proton at each O, or a hydride beside each metal atom, relaxed, undid that and relaxed again, and kept any form that was over 0.04 eV lower with no O–O or metal–metal bond. A wider search can still find lower ones. A sputtered or ALD film isn't made so, and its structure may differ.", "known_errors": "An initial-state shift can have the wrong sign beside a defect: in our first 450 or so defects, r²SCAN's hole added 0.4 to 1.0 eV at a hydroxyl, and took 0.3 to 1.0 eV from a metal with trapped electrons, 0.2 ± 0.1 from a hydride's metal and 0.1 ± 0.2 from an O beside a vacancy. Beside a charged defect that was alone, with no free carriers, the shifts would be roughly 0.2 eV higher for each positive charge and lower for each negative one, which can be 100% of them, and that isn't added. The few drawn atoms leave the zero of the shifts with a hole unsure by about 0.04 eV, or 8% of a shift of 0.5 eV. In five defects' cells, a cutoff of 600 eV or four k-points moved r²SCAN's shifts by at most 0.01 eV, or 2% of their mean size. Between gases, such shifts were within about 5% of those of PySCF with all electrons, though each metal had only two or three gases. No larger cell was tried, and no second code has repeated a film.", "lab_check": "Against hydroxyls' measured O 1s shifts in eight crystalline hydroxides and oxyhydroxides, r²SCAN's were 14% (0.16 eV) off on average, mostly too small, which passes our bar of 25%. LAK's and HSE06's were 12% off. In amorphous InGaZnO₄, ZnGa₂O₄ and ZnAl₂O₄, seven separations of O 1s from a metal's line, less the same in that metal's own oxide, were 92% (0.23 eV) off in r²SCAN, which misses that bar, though the sources themselves scatter by 0.1 to 0.3 eV. The shifts of metal–metal bonds in GaSe and InSe had the right sign and were 33% too small, but are too few for a test. No shift at a vacancy or a hydride was checked.", "series": "XPS shifts: added H atoms in amorphous In–Ga–Zn oxide (In:Ga:Zn = 1:3:6)", "cell": {"name": "cell 8, site 132", "atoms_with_no_defect": "In7 Ga21 Zn42 O84", "side_Å": 12.48, "film's_density_g/cm³": 5.44}, "charge": "+1", "hydrogen_is": "a hydroxyl", "atoms_within_4_Å_of_the_defect_or_described_below,_by_their_numbers_in_this_cell,_xyz_in_Å": "H 154: 0.00 0.00 0.00; O 93: -0.12 -0.98 -0.09; O 140: 0.66 1.63 0.01; Zn 51: 1.82 -1.10 0.62; O 137: -1.39 0.46 1.89; Zn 61: -0.21 -1.16 -2.10; Ga 14: -0.75 2.01 1.14; In 2: -2.40 -1.03 0.83; Zn 48: 0.50 2.00 -1.84; O 127: -0.83 0.72 -2.60; O 84: 2.50 0.38 1.73; Zn 68: 2.36 2.12 0.74; Zn 36: -2.43 1.47 -1.69; O 132: -1.97 2.68 -0.09; O 97: -3.45 0.46 -0.30; Zn 66: -0.57 -0.18 3.47; O 122: 1.64 -1.31 -2.86; Zn 28: -0.23 -3.12 1.88; O 119: 1.65 -2.89 1.49; O 130: -1.91 -2.02 -2.44; O 76: 2.23 1.51 -2.60; O 149: 3.53 -1.36 -0.21; O 101: 0.76 -3.66 -1.10; O 107: -0.15 3.02 2.52", "atoms": [{"line": "O 1s of atom 93", "is": "a hydroxyl's O", "neighbours_(and_how_many_O_each_metal_has)": "Zn at 2.02 Å (4 O), Zn at 2.08 Å (4 O), In at 2.46 Å (5 O); H at 0.989 Å", "from_the_defect_Å": 0.99, "in_the_perfect_film": "Zn at 1.98 Å (4 O), Zn at 2.03 Å (5 O), Zn at 2.05 Å (4 O), In at 2.18 Å (5 O)", "moved_from_there_Å": 0.42, "initial-state_shift_in_r²SCAN_eV": 0.97, "of_which_the_change_from_the_perfect_film_eV": 0.98, "shift_with_the_hole_eV": {"r²SCAN": 1.36, "LAK": 1.5, "HSE06": 1.39}}, {"line": "Zn 2p of atom 28", "is": "the most changed metal within 4 Å", "neighbours": "O at 1.86, 1.89 and 1.93 Å; nearest metal Ga at 2.98 Å", "from_the_defect_Å": 3.65, "in_the_perfect_film": "O at 1.92, 1.97, 2.02 and 2.05 Å; nearest metal In at 2.90 Å", "moved_from_there_Å": 0.53, "initial-state_shift_in_r²SCAN_eV": 0.71, "of_which_the_change_from_the_perfect_film_eV": 0.89, "shift_with_the_hole_eV": {"r²SCAN": 0.6, "LAK": 0.63, "HSE06": 0.66}}], "other_atoms_within_4_Å": {"columns": "the atom (and its neighbours), its distance from the defect in Å, its initial-state shift in r²SCAN, and the change in that from the perfect film, in eV", "rows": ["O 140 (GaZn2, was GaZn3) 1.76 0.04 -0.02", "Zn 51 (4 O, was 5 O) 2.22 0.01 0.17", "O 137 (InGaZn) 2.39 0.09 0.18", "Zn 61 (4 O) 2.41 0.18 0.10", "Ga 14 (4 O) 2.43 -0.14 0.06", "In 2 (5 O) 2.74 0.77 0.39", "Zn 48 (4 O) 2.77 -0.29 0.01", "O 127 (GaZn3) 2.83 0.65 0.05", "O 84 (GaZn3) 3.06 -0.22 0.21", "Zn 68 (4 O) 3.26 -0.03 -0.01", "Zn 36 (4 O) 3.30 0.40 0.02", "O 132 (GaZn3) 3.33 0.29 0.01", "O 97 (InGaZn2) 3.49 0.68 0.00", "Zn 66 (4 O) 3.52 0.48 0.04", "O 122 (InGaZn2) 3.55 0.26 0.11", "O 119 (GaZn3) 3.65 0.58 0.52", "O 130 (GaZn2) 3.70 -0.04 0.14", "O 76 (Ga2Zn) 3.74 0.04 0.05", "O 149 (Zn3) 3.79 -0.52 0.32", "O 101 (InGaZn) 3.90 -0.45 0.11", "O 107 (InGa2) 3.93 -0.04 0.07"]}, "initial-state_shifts_in_r²SCAN_of_the_cell's_83_O_other_than_a_hydroxyl's": {"mean_change_from_the_perfect_film_of_the_13_within_4_Å_eV": 0.13, "greatest_eV": {"here": 1.15, "at_the_same_sites_in_the_perfect_film": 1.15}, "number_over_+0.8_eV": {"here": 2, "at_the_same_sites_in_the_perfect_film": 1}}, "rough_addition_to_the_shifts_beside_the_defect_if_it_were_alone,_with_no_background_or_free_carriers,_as_a_point_charge_in_the_film's_calculated_static_permittivity_eV": 0.23, "mean_seconds_for_one_hole_on_16_vCPUs,_with_the_last_two_starting_from_r²SCAN's_orbitals": {"the start in PBEsol": 262, "r²SCAN": 338, "LAK": 425, "HSE06": 2149}, "run_times": ["r²SCAN ground state, with core levels and field gradients, in VASP, 2 runs (154 to 155 atoms): 456 to 494 s each on 16 vCPUs (AMD EPYC).", "single points with a core hole in r²SCAN, then LAK, then HSE06, in VASP, 2 runs (155 atoms): 2,933 to 3,420 s each on 16 vCPUs (AMD EPYC, Intel Xeon).", "LAK ground state, with core levels and field gradients, in VASP (155 atoms): 676 s on 16 vCPUs (Intel Xeon).", "HSE06 ground state, with core levels and field gradients, in VASP (155 atoms): 3,727 s on 16 vCPUs (AMD EPYC)."]}